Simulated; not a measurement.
{"material": "amorphous SiO₂/largely crystalline HfO₂ with an oxide layer of Be, at 3.6×10¹⁴ cations/cm²", "family": "thinner and thicker dipole layers between amorphous silica and largely crystalline hafnia", "design": {"dopant": "Be", "codopant": null, "share": 50, "cations": 4}, "added_cations_1e14_per_cm2": {"Be": 3.63}, "method": "Learned potentials made this structure. NEP89 quenched the two films, and PET-MAD relaxed them, and then, with every mass set to 25 u, melted the middle of the stack at 5000 K, held it at 3200 K for 4.5 ps, cooled it to 1400 K in 9 ps and then to 100 K, and relaxed it. r²SCAN at 500 eV (PAW, Γ point, dipole correction) then relaxed it for up to 12 steps, towards 0.12 eV/Å. Atoms tagged 0 stayed where the potentials put them, and those tagged 2 moved as one body. The undoped stacks' and crystalline oxides' values were calculated beforehand in the DFT code, with the same PAW files. A threshold shift is the vacuum step of a blank, which is the same stack with a layer of HfO₂, less this stack's. The blank's layer has as many cations as this one. What HSE06 adds to the blank is taken from a blank with eight. No cell was tested for whether bonds still join the silica to the hafnia.", "check_against_measurements": "At this dose the method failed its check. With La, Al and Y, mean shifts from the blank were 0.165 V off, where predicting no shift gives 0.166, though the three came out in the measured order. From the stack with no layer, which wasn't the check's zero, they were 0.05 V off. The measured values were interpolated or scaled from other doses, and the other elements and quantities are unchecked at this one. No measured shift was compared for Be.", "limits": "There is no silicon channel, gate metal or fixed charge, and the layer was put at the interface by hand. The potentials have no explicit long-range electrostatics. PET-MAD's energies favour large dipoles more than r²SCAN's do, so it probably exaggerates differences between layers. The slab's free faces can set its gap. The melt's height is fixed by an assumed volume for each oxide, which the added thickness mostly repeats.", "note": "This is one small glass. Its step scatters from glass to glass by 0.6 to 1.2 V, depending on the layer, so only the mean of many is a prediction. A state's shares are as the DFT code divides it among the atoms, and another division would give other shares.", "zero_of_the_shifts": "The blank only adds HfO₂ to HfO₂, which should shift nothing, yet its vacuum step lies 0.21 ± 0.05 V from that of the stack with no layer, for an unknown cause. So the zero of these shifts is unsure by about that much, and those from the blank were mostly more negative than the measured ones.", "threshold_shift_of_all_cells_V": {"mean": 0.007, "standard_error": 0.064, "cells": 128, "mean_from_the_stack_with_no_layer": 0.22}, "r2SCAN": {"vacuum_step_hafnia_less_silica_eV": 0.094, "slab_gap_eV": 3.374, "highest_filled_state_shares": {"O": 0.94, "Si": 0.0, "Hf": 0.06, "Be": 0.0}, "lowest_empty_state_shares": {"O": 0.56, "Si": 0.43, "Hf": 0.0, "Be": 0.01}, "threshold_shift_V": -1.343, "largest_force_left_eV_per_angstrom": 0.066, "dopants": {"Be": {"effective_coordination_number": 3.04, "oxygen_bond_angstrom": 1.574, "share_of_its_oxygens_on_Si": 0.62, "share_of_its_oxygens_on_Hf": 0.62}}, "Si_O_Si_bridges": 42, "oxygens_on_one_Si": 11, "O_O_bonds": 0}, "structure_from_the_learned_potentials": {"cell_angstrom": [10.5, 10.5, 27.0], "elements": "O O O O O O O O O O Si O O Si O Si O Si Si Si O O Si O Si Si O O O O O O O O O Si Si Si Si O O O O Si Si Si Si O O O O O O Si O Si Si Si O Si Si O O O Si O O O O O O O Hf O O Hf O O O Hf Hf O Hf O Hf Hf Hf Hf O Hf O O Hf O O O Hf Hf Hf O O O O O O O O O O O O Hf Hf O Hf Hf O O O Hf O O Hf O O O O O Hf O O O O O O Hf O O Hf O O O O Hf O Be Be O Be O O Be", "tags": "00000010100110011001011100111000000101111111001101010010101110101011111111121122221111221121212211222221111222121122121111112121212212212211222211111111", "positions_angstrom": [[5.554, 1.892, 6.258], [6.562, 4.452, 5.75], [10.26, 9.547, 7.695], [0.335, 1.472, 8.814], [4.855, 10.169, 7.622], [3.696, 0.195, 5.282], [10.195, 1.579, 15.994], [0.95, 10.071, 5.368], [8.349, 9.264, 11.111], [6.982, 8.707, 7.723], [5.445, 3.518, 6.552], [10.486, 8.533, 12.51], [6.142, 1.498, 9.904], [2.313, 3.588, 6.186], [0.058, 5.784, 7.961], [4.698, 6.586, 9.839], [4.554, 3.461, 10.473], [0.138, 5.9, 6.346], [1.889, 1.726, 8.418], [4.576, 6.268, 12.737], [4.656, 7.613, 8.527], [9.885, 7.31, 10.082], [10.173, 9.649, 13.705], [7.844, 3.506, 9.528], [2.177, 0.62, 5.742], [10.296, 10.442, 9.024], [6.072, 5.588, 13.246], [6.168, 10.243, 12.574], [8.677, 0.686, 9.285], [8.821, 9.131, 5.665], [3.919, 3.954, 6.094], [5.776, 3.847, 8.142], [0.394, 7.495, 5.996], [2.238, 0.575, 7.35], [6.264, 9.827, 5.482], [6.764, 9.168, 11.537], [7.304, 8.705, 6.11], [4.561, 1.858, 10.35], [10.236, 5.895, 9.496], [0.994, 9.52, 14.667], [10.0, 0.661, 13.108], [6.151, 5.783, 9.901], [4.636, 7.177, 11.373], [3.306, 4.373, 10.914], [7.601, 5.665, 6.192], [6.919, 4.729, 8.946], [9.191, 2.092, 12.93], [3.001, 9.192, 15.963], [7.612, 5.646, 7.814], [3.392, 5.606, 9.787], [9.173, 5.46, 5.745], [1.369, 5.877, 13.881], [2.057, 3.175, 7.733], [10.387, 9.056, 6.152], [0.332, 9.647, 10.272], [5.102, 0.3, 6.138], [7.503, 6.464, 13.064], [5.566, 8.991, 8.488], [10.24, 4.664, 10.385], [9.824, 8.639, 11.069], [7.766, 1.873, 10.02], [7.103, 7.134, 5.655], [6.891, 7.79, 12.427], [1.957, 2.213, 5.319], [4.823, 0.558, 13.181], [1.336, 4.87, 5.836], [5.955, 9.187, 10.089], [8.876, 5.923, 12.462], [4.301, 1.291, 11.82], [1.924, 3.624, 11.026], [3.201, 1.508, 9.441], [10.253, 3.406, 12.789], [4.57, 2.631, 16.089], [3.004, 3.957, 15.918], [8.168, 6.864, 17.832], [1.206, 7.167, 20.186], [10.057, 4.115, 15.743], [6.432, 8.769, 15.868], [8.206, 5.801, 21.662], [9.956, 4.502, 21.291], [4.708, 1.918, 20.189], [4.708, 5.798, 21.658], [9.964, 5.555, 17.566], [5.807, 6.19, 15.987], [1.314, 2.793, 16.397], [10.074, 5.366, 14.093], [6.454, 9.751, 21.288], [6.459, 4.505, 21.289], [8.286, 4.324, 17.617], [8.194, 8.014, 15.985], [6.455, 8.278, 19.896], [1.193, 4.381, 17.734], [1.205, 1.916, 20.19], [1.06, 6.946, 18.089], [1.205, 8.607, 21.711], [8.204, 0.549, 21.665], [4.692, 8.01, 16.398], [10.062, 0.405, 17.648], [9.954, 9.752, 21.289], [2.957, 3.028, 19.905], [9.956, 3.028, 19.903], [8.203, 8.608, 21.708], [4.71, 3.358, 21.715], [2.688, 6.715, 16.123], [1.335, 9.721, 17.825], [4.654, 6.741, 18.07], [7.922, 6.227, 14.671], [4.703, 0.549, 21.661], [9.956, 8.278, 19.899], [2.956, 8.279, 19.899], [8.86, 9.053, 14.394], [8.206, 7.166, 20.184], [3.034, 5.34, 17.606], [8.366, 1.586, 17.827], [4.705, 7.167, 20.184], [2.957, 4.502, 21.291], [1.196, 1.745, 18.093], [1.207, 5.797, 21.659], [8.313, 1.981, 11.557], [6.388, 5.258, 17.657], [3.688, 4.98, 12.375], [2.782, 1.408, 15.965], [1.13, 8.248, 16.508], [3.948, 6.993, 14.007], [8.207, 3.359, 21.715], [9.614, 9.113, 16.913], [9.953, 5.749, 19.703], [6.501, 3.806, 15.804], [8.206, 1.916, 20.191], [4.595, 1.65, 17.828], [1.206, 3.356, 21.718], [2.949, 0.5, 19.704], [8.293, 2.439, 14.21], [2.956, 5.751, 19.705], [9.952, 0.5, 19.706], [3.211, 0.128, 17.632], [4.706, 8.606, 21.712], [6.453, 0.5, 19.705], [8.416, 2.804, 16.19], [4.601, 9.312, 17.868], [1.203, 0.548, 21.663], [6.458, 5.75, 19.701], [6.459, 3.029, 19.902], [2.955, 9.754, 21.289], [4.712, 4.188, 17.756], [6.438, 5.245, 14.953], [0.502, 3.816, 11.443], [10.157, 6.738, 15.84], [2.589, 9.88, 14.614], [3.641, 10.071, 13.597], [5.139, 1.592, 14.418], [2.644, 6.372, 14.571]]}, "structure_after_r2SCAN": {"cell_angstrom": [10.5, 10.5, 27.0], "elements": "O O O O O O O O O O Si O O Si O Si O Si Si Si O O Si O Si Si O O O O O O O O O Si Si Si Si O O O O Si Si Si Si O O O O O O Si O Si Si Si O Si Si O O O Si O O O O O O O Hf O O Hf O O O Hf Hf O Hf O Hf Hf Hf Hf O Hf O O Hf O O O Hf Hf Hf O O O O O O O O O O O O Hf Hf O Hf Hf O O O Hf O O Hf O O O O O Hf O O O O O O Hf O O Hf O O O O Hf O Be Be O Be O O Be", "tags": "00000010100110011001011100111000000101111111001101010010101110101011111111121122221111221121212211222221111222121122121111112121212212212211222211111111", "positions_angstrom": [[5.554, 1.892, 6.258], [6.562, 4.452, 5.75], [10.26, 9.547, 7.695], [0.335, 1.472, 8.814], [4.855, 10.169, 7.622], [3.696, 0.195, 5.282], [9.892, 1.376, 15.788], [0.95, 10.071, 5.368], [8.217, 9.3, 11.067], [6.982, 8.707, 7.723], [5.445, 3.518, 6.552], [10.262, 8.37, 12.434], [6.123, 1.474, 9.769], [2.313, 3.588, 6.186], [0.058, 5.784, 7.961], [4.641, 6.523, 9.766], [4.55, 3.401, 10.478], [0.138, 5.9, 6.346], [1.889, 1.726, 8.418], [4.322, 6.178, 12.609], [4.656, 7.613, 8.527], [9.654, 7.306, 9.976], [9.92, 9.512, 13.605], [7.86, 3.491, 9.465], [2.177, 0.62, 5.742], [10.296, 10.442, 9.024], [5.797, 5.454, 13.064], [6.0, 10.034, 12.617], [8.666, 0.664, 9.169], [8.821, 9.131, 5.665], [3.919, 3.954, 6.094], [5.776, 3.847, 8.142], [0.394, 7.495, 5.996], [2.238, 0.575, 7.35], [6.264, 9.827, 5.482], [6.656, 9.081, 11.516], [7.304, 8.705, 6.11], [4.569, 1.801, 10.29], [10.165, 5.907, 9.477], [0.736, 9.389, 14.55], [9.811, 0.52, 12.986], [6.121, 5.77, 9.892], [4.454, 7.12, 11.279], [3.216, 4.261, 10.739], [7.601, 5.665, 6.192], [6.919, 4.729, 8.946], [9.088, 1.983, 12.791], [2.737, 8.981, 15.772], [7.612, 5.646, 7.814], [3.388, 5.488, 9.612], [9.173, 5.46, 5.745], [1.104, 5.708, 13.667], [2.057, 3.175, 7.733], [10.387, 9.056, 6.152], [0.235, 9.61, 10.282], [5.102, 0.3, 6.138], [7.271, 6.237, 12.859], [5.566, 8.991, 8.488], [10.308, 4.73, 10.419], [9.656, 8.608, 10.992], [7.737, 1.834, 9.896], [7.103, 7.134, 5.655], [6.808, 7.62, 12.23], [1.957, 2.213, 5.319], [4.646, 0.389, 13.109], [1.336, 4.87, 5.836], [5.866, 9.202, 10.077], [8.596, 5.594, 12.263], [4.307, 1.173, 11.725], [1.876, 3.42, 10.778], [3.225, 1.47, 9.379], [10.221, 3.217, 12.644], [4.27, 2.441, 15.959], [2.702, 3.749, 15.731], [7.852, 6.646, 17.611], [0.881, 6.937, 19.98], [9.787, 3.933, 15.574], [6.146, 8.613, 15.689], [7.88, 5.572, 21.456], [9.631, 4.272, 21.085], [4.383, 1.688, 19.983], [4.383, 5.569, 21.452], [9.681, 5.348, 17.366], [5.557, 6.025, 15.785], [1.012, 2.579, 16.205], [9.823, 5.16, 13.916], [6.129, 9.521, 21.082], [6.133, 4.276, 21.083], [8.002, 4.111, 17.428], [7.892, 7.818, 15.797], [6.129, 8.049, 19.69], [0.895, 4.161, 17.546], [0.88, 1.687, 19.984], [0.746, 6.73, 17.886], [0.879, 8.377, 21.505], [7.878, 0.319, 21.46], [4.421, 7.821, 16.212], [9.753, 0.194, 17.448], [9.628, 9.523, 21.083], [2.632, 2.798, 19.699], [9.631, 2.799, 19.697], [7.878, 8.378, 21.502], [4.384, 3.129, 21.509], [2.371, 6.496, 15.933], [1.031, 9.51, 17.63], [4.346, 6.521, 17.858], [7.671, 6.035, 14.468], [4.377, 0.319, 21.455], [9.631, 8.048, 19.693], [2.63, 8.05, 19.693], [8.583, 8.932, 14.248], [7.88, 6.937, 19.978], [2.732, 5.13, 17.412], [8.054, 1.369, 17.608], [4.38, 6.937, 19.978], [2.632, 4.272, 21.085], [0.881, 1.526, 17.883], [0.881, 5.568, 21.453], [8.23, 1.889, 11.427], [6.111, 5.064, 17.458], [3.4, 4.93, 12.205], [2.492, 1.188, 15.759], [0.836, 8.044, 16.32], [3.679, 6.876, 13.881], [7.881, 3.13, 21.51], [9.311, 8.893, 16.745], [9.628, 5.52, 19.497], [6.221, 3.638, 15.602], [7.881, 1.686, 19.985], [4.26, 1.445, 17.674], [0.88, 3.126, 21.512], [2.623, 0.271, 19.498], [8.129, 2.429, 13.989], [2.631, 5.522, 19.499], [9.626, 0.27, 19.5], [2.909, -0.099, 17.447], [4.38, 8.377, 21.506], [6.128, 0.271, 19.499], [8.121, 2.621, 16.003], [4.305, 9.102, 17.698], [0.878, 0.318, 21.457], [6.132, 5.521, 19.495], [6.133, 2.799, 19.696], [2.629, 9.524, 21.083], [4.427, 3.986, 17.541], [6.185, 5.066, 14.773], [0.502, 3.692, 11.34], [9.878, 6.548, 15.631], [2.332, 9.772, 14.482], [3.376, 9.98, 13.434], [4.956, 1.391, 14.357], [2.358, 6.205, 14.39]]}, "run_times": ["melt and quench of 2 cells with the learned potential PET-MAD, 64 runs (152 atoms): 2,042 to 4,110 s each on 4 vCPUs (AMD EPYC, Intel Xeon).", "r²SCAN relaxation, 128 runs (152 atoms): 95 to 919 s each on 16 vCPUs (AMD EPYC, Intel Xeon).", "HSE06 single point, 4 runs (152 atoms): 384 to 696 s each on 16 vCPUs (AMD EPYC, Intel Xeon)."]}